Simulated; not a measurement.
{"property": "capture of carriers at a defect's level", "host": "β-Ga₂O₃", "formula": "Ga2O3", "space_group": "C2/m", "defect": "Al on a site of Ga next to Zn on a site of Ga", "symbol": "Al_Ga–Zn_Ga", "level": "(+1/0)", "lies_on": "site 1 of Ga's 2 kinds (4 O at a mean 1.84 Å in the crystal) and site 2 of Ga's 2 kinds (6 O at a mean 2.00 Å in the crystal)", "series": ["Capture at the levels of Al_Ga–Zn_Ga in β-Ga₂O₃", "Capture at the (+1/0) level of Al_Ga in β-Ga₂O₃, alone and with a neighbouring defect", "Capture at the (+1/0) level of Zn_Ga in β-Ga₂O₃, alone and with a neighbouring defect"], "method": "Every value is calculated by DFT, and not measured, in our plane-wave PAW DFT code. Each is under its method's name: the screened hybrid HSE06; DD-r²SCAN, which is r²SCAN with a share of 1/ε∞ = 0.265 of unscreened exact exchange; the middle-range hybrid HISS; or plain r²SCAN, whose gap is too narrow. The cell has 170 sites, on r²SCAN's lattice, with one mean-value k-point and smooth cutoffs centred on 510 eV (HSE06 and HISS) and 540 eV (DD-r²SCAN and r²SCAN). Each charge's start came from a search of many sites, shapes and spins in r²SCAN and HSE06, on an earlier build. HSE06 relaxed those starts. To find two states that a downhill path joins, one charge's structure is then given the other charge and relaxed. Each method relaxed both states at those spins, and followed each along the line through the minima, with closed shells kept unpolarised. Lower electronic states were searched for at both minima's structures, and not at the other points. The points take a looser SCF tolerance than the default, which moved a test's energy by under 0.2 meV. Where the carrier leaves its orbital on the defect, the difference of the two curves is extended as a straight line. Levels have Kumagai and Oba's correction (Phys. Rev. B 89, 195205), and count from that method's own band edges. The ions beyond the cell are added, as a second vibration that a point charge displaces, to the relaxation energies, Huang–Rhys factors, light, barriers and cross-sections. Cross-sections follow Alkauskas, Yan and Van de Walle (Phys. Rev. B 90, 075202), on each method's anharmonic curves. All take HSE06's electron–phonon coupling with the bands within 26 meV of the edge, uncorrected for the cell's charge, and a point charge's Sommerfeld factor at HSE06's harmonic mean mass. That analysis is by our own code. There is no spin–orbit coupling, dispersion term, vibrational entropy or narrowing of the gap by vibrations.", "lab_check": {"result": "This kind missed most of the marks that were set before it was compared with measurements. Only its levels passed. The figures are HSE06's, mostly for Si, Ge and GaN, and no gate oxide or silicon nitride was checked.", "levels": "Passed in HSE06 and DD-r²SCAN, and missed in the other two. 55 of 57 were found, and missed by 0.13 eV on average (10% of the gap), and by up to 0.67. DD-r²SCAN's missed by 0.13, HISS's by 0.18 and r²SCAN's by 0.28. Differences within a host missed by 0.14 eV, which is 90% of their mean size, though those over 0.2 eV had the right sign in 93% of pairs. The only three in oxides (Ga₂O₃ and ZnO) were all about 0.4 eV too shallow (34 to 71% of their depth). HSE06's gaps of GaN and AlN are 8% too narrow, and the other hybrids' 5 to 16% too wide. Oxides' gaps may be further off.", "relaxation_energies": "Missed. 20 were too large by 0.17 eV on average (53% of the measured mean), as an offset and not a factor, and the other hybrids' were larger still. In GaN about 0.07 eV of that comes from how the measured ones are defined. Changes within a host were good to 28%, and those over 0.1 eV had the right sign in 96% of pairs. Ten phonon energies were 37% too low, largely as they leave out the ions beyond the cell.", "light": "Missed. All 16 energies were too low, by 0.45 eV on average (17%; DD-r²SCAN's missed by 12% and HISS's by 11%) and by up to 1.3 in ZnO, though changes over 0.2 eV within a host all had the right sign. Ten widths in GaN were within 11% on average, but their order was unreliable.", "cross_sections": "Missed badly. 30 of 44 got a value. The 16 that release under three times their relaxation energy were off by a median factor of 10, and by up to 10⁵. The other 14 were off by a median factor of about 6,000, and by up to 10¹⁰ or more, nearly all too low, as were all 7 at attractive centres.", "barriers": "Missed. The cross-sections' own had a value for only 11, which missed by 0.02 eV on average, or as much as their size. Of the 16 classical barriers on the curves, 8 were under 0.1 eV, and the rest were 0.12 to 2.3 eV. So a high barrier or a small cross-section here doesn't show that the real capture is slow."}, "known_error": "A random sample, of 69 levels of 25 defects, was repeated in HSE06 in a cell about twice as large, at one k-point. In gaps over 2 eV the levels moved by 0.3% of the gap on average, the relaxation energies by 1.5% of their mean and the barriers by 5% of theirs. In narrower gaps those were 1.3%, 7% and 27%, the last mostly in a few cases. Cross-sections typically moved under twofold, but at worst by over 10⁵ (in Ge). By the later, fuller set of those repeats, about one in nine distances between the minima, and one in seven Huang–Rhys factors, moved by 10% or more. Searching 26 crossings in all coordinates changed their barriers by about 20% of their mean, and lowered 5 by over 0.1 eV. In a small cell, VASP's HSE06 repeated 172 sums of the two relaxation energies to 0.3% of their mean in the wider gaps, and to 0.5% in the narrower. In one more it ended in another electronic state, and was 55% higher. A barrier that rests on an extended curve is rough. Searching 61 defects again, with three times the random moves, found a lower state at 7 of their 183 stable charges (4%).", "definitions": "Q is the mass-weighted distance along the straight line from the higher charge's minimum (x = 0) to the lower's (x = 1). A charge's relaxation energy is its energy at the other's structure above its own minimum. Its phonon energy is from the cell's curvature along Q about that minimum, and its Huang–Rhys factor counts the phonons in its relaxation. A barrier on the curves is the least classical energy at which the two states meet, with the carrier at its band's edge. Tunnelling or a crossing off the line can make a real activation energy far lower, and a repulsive centre's field adds to it. Marcus's is (released − λ)²/4λ, for the mean relaxation energy λ, where the two are within twofold. A capture is inverted if it releases more than the final charge's relaxation energy. Light's energies are vertical ones, between the level and that band's edge. They're given where they lie in the gap and both charges keep the carrier on the defect, and don't show that it glows. A width is at half height, for a Gaussian. It takes one vibration along the line for all those in the cell, and so is narrower than they would give wherever soft and stiff ones both take part. A cross-section is for direct capture by many phonons alone, into one final structure, and is the coefficient over √(3kT/m), with the density-of-states mass. It leaves out capture through excited or hydrogen-like states, other vibrations, Auger capture and light, so a real one can be far larger. The carrier is taken to be in its band, though many oxides trap holes by themselves. A host's atom between the sites, with an empty site beside it, has sometimes just swung aside by about 1 Å, with its bonds whole. A small v is a vacancy.", "notes_with_values_in_HSE06_unless_they_name_another_method": ["In this host HSE06 traps a hole with no defect, about 0.24 eV from its band's edge. So a defect binds one only by as much as its level is deeper than that.", "Some of these results are doubtful; see the notes after them."], "band_gap_eV": {"HSE06": 4.21, "DD-r²SCAN": 5.54, "HISS": 5.39, "r²SCAN": 3.02}, "level_above_valence_band_eV": {"HSE06": 0.69, "DD-r²SCAN": 1.42, "HISS": 1.21, "r²SCAN": 0.01}, "distance_between_the_minima_u½Å": {"HSE06": 2.4, "DD-r²SCAN": 2.65, "HISS": 2.77, "r²SCAN": 1.78}, "longest_move_of_an_atom_Å": {"HSE06": 0.25, "DD-r²SCAN": 0.21, "HISS": 0.2, "r²SCAN": 0.15}, "part_of_each_relaxation_energy_from_ions_beyond_the_cell_eV": 0.3, "states": [{"charge": 1, "net_spin_μB": 2, "structure_in_HSE06": "One Zn lies on a 4-fold site of Ga, with 4 O at 1.85 to 2.02 Å. One Al lies on a 6-fold site of Ga, with 6 O at 1.87 to 1.99 Å. Those two atoms are 3.56 Å apart.", "relaxation_is_a_rough_one_from_an_extended_curve_in": "HSE06 and r²SCAN", "relaxation_energy_eV": {"HSE06": 1.01, "DD-r²SCAN": 1.18, "HISS": 1.27, "r²SCAN": 0.5}, "phonon_energy_meV": {"HSE06": 35, "DD-r²SCAN": 33, "HISS": 32, "r²SCAN": 25}, "Huang_Rhys_factor": {"HSE06": 24.0, "DD-r²SCAN": 31.0, "HISS": 34.0, "r²SCAN": 12.0}}, {"charge": 0, "net_spin_μB": 1, "structure_in_HSE06": "One Zn lies on a 4-fold site of Ga, with 4 O at 1.89 to 2.04 Å. One Al lies on a 6-fold site of Ga, with 6 O at 1.87 to 1.99 Å. Those two atoms are 3.52 Å apart.", "relaxation_energy_eV": {"HSE06": 1.31, "DD-r²SCAN": 1.44, "HISS": 1.5, "r²SCAN": 0.71}, "phonon_energy_meV": {"HSE06": 39, "DD-r²SCAN": 39, "HISS": 38, "r²SCAN": 32}, "Huang_Rhys_factor": {"HSE06": 30.0, "DD-r²SCAN": 33.0, "HISS": 35.0, "r²SCAN": 17.0}}], "electron_capture": {"reaction": "Al_Ga–Zn_Ga(+1) + e⁻ → Al_Ga–Zn_Ga(0)", "centre": "attractive", "energy_released_eV": {"HSE06": 3.51, "DD-r²SCAN": 4.13, "HISS": 4.18, "r²SCAN": 3.02}, "barrier_rests_on_an_extended_curve_in": "HSE06, DD-r²SCAN, HISS and r²SCAN", "Marcus's_barrier_eV": {"HSE06": 1.19, "DD-r²SCAN": 1.51, "HISS": 1.41, "r²SCAN": 2.4}, "emitted_light_eV": {"HSE06": 2.2, "DD-r²SCAN": 2.69, "HISS": 2.68, "r²SCAN": 2.31}, "its_width_at_0_K_eV": {"DD-r²SCAN": 0.61, "HISS": 0.61, "r²SCAN": 0.49}, "absorbed_light_that_frees_the_carrier_eV": {"DD-r²SCAN": 5.31}, "doubts_on_the_cross_section": "The coupling along the line is very weak, as it is where symmetry forbids it, so other vibrations, or a band just past the edge, may carry the capture. The coupling was taken at a minimum beyond the stretch over which the curves follow one orbital, so it may be another orbital's. An attractive centre often captures much faster through its hydrogen-like states.", "direct_multiphonon_cross_section_at_300_K_cm²": {"HSE06": "under 1e-24", "DD-r²SCAN": "under 1e-24", "HISS": "under 1e-24", "r²SCAN": "under 1e-24"}, "in_HSE06": {"coupling_eV_per_u½Å": 0.0004, "coupling_taken_at": "Al_Ga–Zn_Ga(+1)", "Sommerfeld_factor_at_300_K": 7.7}}, "hole_capture": {"reaction": "Al_Ga–Zn_Ga(0) + h⁺ → Al_Ga–Zn_Ga(+1)", "centre": "neutral", "energy_released_eV": {"HSE06": 0.69, "DD-r²SCAN": 1.42, "HISS": 1.21, "r²SCAN": 0.01}, "barrier_rests_on_an_extended_curve_in": "HSE06, DD-r²SCAN and r²SCAN", "barrier_on_the_curves_eV": {"HSE06": 0.03, "DD-r²SCAN": 0.02, "HISS": 0.0}, "Marcus's_barrier_eV": {"HSE06": 0.05, "DD-r²SCAN": 0.0, "HISS": 0.01, "r²SCAN": 0.15}, "emitted_light_eV": {"DD-r²SCAN": 0.23}, "absorbed_light_that_frees_the_carrier_eV": {"HSE06": 2.01, "DD-r²SCAN": 2.85, "HISS": 2.71, "r²SCAN": 0.71}, "doubts_on_the_cross_section": "The coupling was taken at a minimum beyond the stretch over which the curves follow one orbital, so it may be another orbital's.", "direct_multiphonon_cross_section_at_300_K_cm²": {"HSE06": 2.5e-15, "DD-r²SCAN": 6.1e-15, "HISS": 8.6e-15, "r²SCAN": 3e-17}, "its_range_among_the_hybrids_in_decades": 0.5, "in_HSE06": {"coupling_eV_per_u½Å": 0.016, "coupling_taken_at": "Al_Ga–Zn_Ga(+1)", "Sommerfeld_factor_at_300_K": 1.0, "coefficient_at_300_K_cm³_per_s": 1.5e-08, "cross_section_cm²": {"150 K": 3.3e-15, "450 K": 2.1e-15}, "its_activation_energy_near_300_K_eV": -0.01}}, "agreement_between_methods": {"the_level_lies": {"in the gap's lower half": "HSE06, DD-r²SCAN, HISS and r²SCAN"}, "the_lower_barrier_on_the_curves_is": {"the hole's": "HSE06, DD-r²SCAN, HISS and r²SCAN"}, "the_electron's_capture_is": {"inverted": "HSE06, DD-r²SCAN, HISS and r²SCAN"}, "the_hole's_capture_is": {"not inverted": "HSE06, HISS and r²SCAN", "inverted": "DD-r²SCAN"}, "range_of_λ_among_the_hybrids_as_percent_of_its_mean": 17}, "atoms_in_HSE06": {"orbital_that_takes_the_carrier": "By Löwdin's projections at x = 0.5 and one k-point, which can make like atoms differ, it has 59% on O9 (mostly p) and 19% on O10 (mostly p), and 3% on the half of the atoms that is furthest from the defect.", "bonds_and_near_distances_that_change_most_Å_from_+1_to_0": ["O9–O10 2.36 → 2.79", "O9–Ga1 2.024 → 1.870", "Ga2–O9 1.909 → 1.807", "O9–Zn1 2.002 → 1.910", "Ga3–O10 2.030 → 1.951", "Ga1–O12 1.947 → 2.007", "Ga1–O8 2.077 → 2.128"], "columns": "atom | place at x = 0, in Å from the defect's middle | move to x = 1, in Å | moments at x = 0 and 1, in μB | Bader charges likewise", "nearest_atoms": ["Zn1 | -1.57 0.76 -0.35 | 0.08 0.07 0.01 | 0.02 0.01 | 1.36 1.35", "Al1 | 1.57 -0.76 0.35 | 0.00 0.01 0.00 | 0.01 0.01 | 2.59 2.59", "O1 | -1.88 0.77 -2.18 | -0.02 0.00 0.00 | 0.02 0.01 | -1.31 -1.32", "O2 | 1.76 -2.19 -0.84 | 0.00 -0.01 0.00 | 0.02 0.03 | -1.44 -1.43", "O3 | 1.72 0.70 -0.82 | 0.05 -0.02 -0.01 | 0.03 0.02 | -1.43 -1.44", "O4 | 3.37 -0.75 0.94 | 0.00 -0.01 0.01 | 0.00 0.00 | -1.45 -1.45", "O5 | -2.86 0.77 1.04 | 0.02 -0.01 0.00 | 0.00 0.00 | -1.33 -1.33", "O6 | -0.39 -0.80 0.14 | 0.01 -0.01 -0.02 | 0.68 0.69 | -0.94 -0.93", "O7 | 1.35 -2.22 1.68 | 0.00 -0.01 0.00 | 0.00 0.00 | -1.42 -1.42", "O8 | 1.36 0.71 1.67 | -0.02 -0.02 0.01 | 0.00 0.00 | -1.42 -1.42", "O9 | -0.45 2.33 0.15 | 0.07 0.01 -0.16 | 0.66 0.00 | -0.89 -1.33", "Ga1 | 1.57 2.27 0.31 | -0.10 0.01 -0.04 | 0.01 0.00 | 2.04 2.04", "Ga2 | -1.48 3.87 -0.32 | 0.08 -0.07 -0.01 | 0.01 0.00 | 1.97 1.97", "O10 | -0.95 2.29 2.46 | -0.06 -0.01 0.24 | 0.24 0.00 | -1.20 -1.33", "O11 | -0.96 -0.75 2.48 | -0.01 0.00 0.02 | 0.20 0.18 | -1.22 -1.24", "Ga3 | -2.98 2.27 2.35 | 0.04 0.00 0.01 | 0.00 0.00 | 2.05 2.05", "O12 | 3.40 2.27 0.96 | -0.05 0.00 0.00 | 0.00 0.00 | -1.35 -1.34"]}, "curves_in_HSE06": {"columns": "x | Q in u½Å | the cell's energy in eV above its own minimum, of Al_Ga–Zn_Ga(+1) | of Al_Ga–Zn_Ga(0). Brackets mark a point that the curve leaves out, as one charge's electrons are changing their state there or before it, and a dash one that wasn't obtained.", "points": ["-1.52 | -3.66 | 2.641 | –", "-1.17 | -2.82 | 1.437 | –", "-0.81 | -1.94 | 0.628 | –", "-0.42 | -1.01 | 0.160 | (1.344)", "0.00 | 0.00 | 0.000 | (1.017)", "0.25 | 0.60 | 0.050 | 0.600", "0.50 | 1.20 | 0.191 | 0.264", "0.75 | 1.80 | 0.405 | 0.066", "1.00 | 2.40 | (0.653) | 0.000", "1.36 | 3.28 | (0.885) | 0.139", "1.76 | 4.23 | – | 0.601", "2.16 | 5.18 | – | 1.403", "2.57 | 6.18 | – | 2.605"]}, "host_crystal": {"primitive_cell_Å": ["0.0000 3.0398 0.0000", "-1.3888 0.0000 5.6410", "6.1283 -1.5199 0.0022"], "supercell_matrix": [[-2, -2, -1], [-4, 1, 0], [1, -1, -2]], "nearest_image_Å": 12.6, "means_over_directions_in_r²SCAN": {"optical_permittivity": 3.78, "static_permittivity": 11.0, "mean_longitudinal_optical_phonon_meV": 80}, "masses_of_one_band_and_valley_in_HSE06": {"electron": {"density_of_states": 0.27, "harmonic_mean": 0.27}, "hole": {"density_of_states": 3.7, "harmonic_mean": 3.6}}}, "notes_on_the_results": {"notes_with_values_in_HSE06_unless_they_name_another_method": ["In HSE06 the carrier changes its orbital on the defect between the minima. The curves keep to one orbital, so barriers beyond that change are less sure."]}, "run_times": ["HSE06 relaxation and search for lower electronic states in our DFT code, 3 runs (170 atoms): 26 to 42 s each on one H100.", "HSE06 in our DFT code: both charges' relaxations, the points of both curves, and the searches for lower electronic states (170 atoms): 255 s on one H100.", "HSE06 relaxation of the perfect supercell, and band edges in the primitive cell, in our DFT code (170 atoms): 19 s on one H200.", "HSE06 electron–phonon couplings with the band edges in our DFT code (170 atoms): 218 s on one H100.", "DD-r²SCAN in our DFT code: both charges' relaxations, the points of both curves, and the searches for lower electronic states (170 atoms): 314 s on one H100.", "DD-r²SCAN relaxation of the perfect supercell, and band edges in the primitive cell, in our DFT code (170 atoms): 17 s on one H200.", "HISS in our DFT code: both charges' relaxations, the points of both curves, and the searches for lower electronic states (170 atoms): 335 s on one H100.", "HISS relaxation of the perfect supercell, and band edges in the primitive cell, in our DFT code (170 atoms): 51 s on one H200.", "r²SCAN in our DFT code: both charges' relaxations, the points of both curves, and the searches for lower electronic states (170 atoms): 1,143 s on 32 vCPUs (Intel Xeon 6975P-C).", "r²SCAN relaxation of the perfect supercell, and band edges in the primitive cell, in our DFT code (170 atoms): 20 s on 32 vCPUs (AMD EPYC)."]}